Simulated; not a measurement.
{"formula": "ThCN", "space_group": "C2/m", "property": "Seebeck coefficient against doping and temperature", "of": {"carriers": "holes"}, "method": {"name": "Boltzmann equation at a constant relaxation time, on HSE06's bands with spin–orbit coupling, as our own script fitted them to its levels and r²SCAN's", "program": "The DFT code and BoltzTraP2 26.3.1", "known_error": "In our only tests with gaps over 1 eV in r²SCAN, on three oxides and TiCoSb, whose gaps reach 2.2 eV, it fell short of all 14 measured coefficients, typically by a third."}, "notes": ["BoltzTraP2 interpolated the bands from 638 k-points that symmetry leaves distinct, and misses further points near the edges by about 1 meV.", "Each mass is that of one parabolic band with as many holes and the same conductivity or Seebeck coefficient.", "While one sign of carrier conducts, the coefficient depends on how the relaxation time changes with energy, and not on its length. The second set of values has scattering in proportion to the density of states, which in doped crystals missed measurements by more, nearly always falling short, and sometimes had the wrong sign.", "The highest power factor is sought among the dopings of 10¹⁷ to 10²¹ per cm³ that give the coefficient the carriers' own sign, and leave the Fermi level within 0.5 eV of the gap.", "Doping only moves the Fermi level in the static crystal's bands, which is crude at 10²¹ per cm³. Phonon drag and polarons are left out, and whether the crystal can be so doped or so heated isn't calculated.", "The remaining notes are on the crystal's structure and ground state.", "The gap in r²SCAN is typically 20 to 30% too narrow, by our tests."], "caution": "Some of these results are doubtful; see the notes after them.", "values": {"net_doping_per_cm3": [1e+18, 1e+19, 1e+20, 1e+21], "seebeck_coefficient_microvolt_per_K": {"300 K": [620, 422, 224, 51], "600 K": [680, 482, 284, 94], "900 K": [716, 517, 319, 125]}, "seebeck_coefficient_with_scattering_by_density_of_states_microvolt_per_K": {"300 K": [610, 412, 218, 48], "600 K": [674, 476, 278, 87], "900 K": [707, 509, 310, 114]}, "seebeck_coefficient_by_axis_microvolt_per_K": {"best conducting": {"300 K": [620, 422, 224, 51], "600 K": [680, 482, 284, 94], "900 K": [715, 517, 318, 124]}, "second": {"300 K": [620, 422, 224, 52], "600 K": [681, 482, 284, 94], "900 K": [716, 518, 319, 125]}, "third": {"300 K": [540, 343, 154, 87], "600 K": [667, 471, 285, 168], "900 K": [834, 648, 461, 334]}}, "conductivity_over_relaxation_time_1e18_per_ohm_m_s": {"300 K": [0.03, 0.3, 3.0, 29], "600 K": [0.029, 0.29, 2.9, 28], "900 K": [0.028, 0.28, 2.8, 27]}, "conductivity_over_relaxation_time_by_axis_1e18_per_ohm_m_s": {"best conducting": {"300 K": [0.046, 0.46, 4.6, 44], "600 K": [0.045, 0.45, 4.4, 43], "900 K": [0.043, 0.43, 4.3, 42]}, "second": {"300 K": [0.044, 0.44, 4.4, 42], "600 K": [0.043, 0.43, 4.3, 41], "900 K": [0.042, 0.42, 4.2, 40]}, "third": {"300 K": [9e-05, 0.00088, 0.0069, 0.043], "600 K": [5.8e-05, 0.00057, 0.0054, 0.058], "900 K": [6.9e-05, 0.0007, 0.007, 0.097]}}, "fermi_level_below_the_valence_band_top_eV": {"300 K": [-0.13, -0.07, 0.0, 0.14], "600 K": [-0.3, -0.18, -0.06, 0.14], "900 K": [-0.49, -0.31, -0.12, 0.12]}, "conductivity_mass_in_electron_masses": {"300 K": [0.94, 0.94, 0.95, 0.99], "600 K": [0.96, 0.96, 0.97, 1.0], "900 K": [0.99, 0.99, 0.99, 1.0]}, "seebeck_mass_in_electron_masses": {"300 K": [2.7, 2.7, 2.5, 1.7], "600 K": [2.1, 2.1, 2.1, 1.7], "900 K": [1.9, 1.9, 1.8, 1.6]}, "highest_power_factor_over_relaxation_time_1e10_W_per_m_K2_s": {"300 K": 16, "600 K": 32, "900 K": 46}, "doping_at_that_power_factor_per_cm3": {"300 K": 2e+20, "600 K": 4e+20, "900 K": 6e+20}, "seebeck_coefficient_at_that_power_factor_microvolt_per_K": {"300 K": 166, "600 K": 170, "900 K": 172}, "gap_of_these_bands_eV": 2.28}, "structure": {"cell": {"a": 7.004, "b": 3.966, "c": 7.352, "beta": 94.67}, "sites": [["Th", "4i", 0.1811, 0, 0.1997], ["C", "4i", 0.4647, 0, 0.5756], ["N", "4i", 0.1543, 0, 0.8774]], "relaxed_in": "r²SCAN", "starting_structure": "a calculated one from the Materials Project"}, "ground_state": {"method": "r²SCAN", "program": "dft", "energy_above_hull_meV_per_atom": 30, "magnetic_order": "none"}, "notes_on_the_results": {"notes": ["The bands are r²SCAN's, corrected by a fit to HSE06's own levels at 66 k-points. Near the edges the fit misses a point that is left out of it by about 2 meV, on average.", "The bands have a gap of 2.28 eV, against a gap of 1.56 eV in r²SCAN with spin–orbit coupling. HSE06 places f bands only roughly, so these results would be unreliable if the narrow f bands of Th lay near a band edge, which this calculation doesn't tell.", "Within 0.3 eV of their top, the valence bands have maxima at a point near k = (0, 0.65, 0) (2 valleys). Here k is in the reciprocal axes of the conventional cell. Valleys with a barrier of under 15 meV between them count as one.", "The values without an axis are for grains of all orientations side by side. In so low a symmetry the axes are the conductivity's principal ones, which are found anew at each doping and temperature. It can conduct under 5% as well along the third as it does at best, so the coefficient there is of little use."]}, "run_times": {"this_property": ["r²SCAN+SOC single point with band energies, 4 runs (6 atoms, 96 k-points): from 10 s (bands at 112 k-points) to 13 s (bands at 261 k-points) on 16 vCPUs (AMD EPYC), summing to 47 s.", "r²SCAN+SOC single point with band energies, 3 runs (6 atoms, 96 k-points): from 15 s (bands at 18 k-points) to 22 s (bands at 24 k-points) on 4 vCPUs (Intel Xeon), summing to 56 s.", "Gaussian-process model of a hybrid's correction to the bands, 3 runs: 1 to 2 s each on 4 vCPUs (Intel Xeon), summing to 4 s.", "HSE06+SOC single point with band energies, 2 runs (6 atoms, 50 k-points, light settings): 25 s (bands at 20 k-points) and 29 s (bands at 28 k-points) on 16 vCPUs (AMD EPYC).", "BoltzTraP2, band interpolation and Boltzmann transport (6 atoms, 5 bands, 638 irreducible k-points): 9 s on 4 vCPUs (Intel Xeon).", "BoltzTraP2, band interpolation and search for valleys (6 atoms, 5 bands, 638 irreducible k-points): 7 s on 4 vCPUs (Intel Xeon).", "Together these used 32 vCPU-minutes."]}}